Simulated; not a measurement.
{"formula": "Li2AgPb", "space_group": "F-43m", "property": "Bader charges", "method": {"name": "r²SCAN, with Bader's analysis of the density", "program": "our DFT code", "known_error": "In our tests on over 100 crystals, our DFT code's and VASP's mean charges of an element differed by 0.01 e in the median, and by about 0.3 e at most, in perchlorates, where our DFT code's match a calculation with all the electrons."}, "notes": ["A Bader charge is not an oxidation state: in a salt it's usually smaller, and in an alloy it also counts how the atoms share the space.", "Our own script averages the atoms' charges, and gives any maximum of the density on a bond between two like atoms of a non-metal or metalloid to those atoms.", "Electrons between the atoms, as in an electride, count as an atom's unless the density has a maximum there.", "The values leave out spin–orbit coupling."], "caution": "The crystal's structure or ground state is in some doubt; see the notes after the results.", "structure": {"cell": {"a": 6.69}, "sites": [["Li", "4a", 0, 0, 0], ["Li", "4c", 0.25, 0.25, 0.25], ["Ag", "4b", 0.5, 0.5, 0.5], ["Pb", "4d", 0.75, 0.75, 0.75]], "relaxed_in": "r²SCAN", "starting_structure": "a measured one from the Crystallography Open Database"}, "values": {"mean_charges_e": {"Li": 0.86, "Ag": -0.79, "Pb": -0.93}, "mean_basin_volumes_Å3": {"Li": 4.0, "Ag": 28.9, "Pb": 37.9}}, "ground_state": {"method": "r²SCAN", "program": "our DFT code", "energy_above_hull_meV_per_atom": 0, "magnetic_order": "none"}, "notes_on_the_results": {"notes": ["The remaining notes are on the crystal's structure and ground state.", "Learned potentials relaxed some other structures of this formula and put them higher, and DFT didn't calculate them, so one may still be lower."]}, "run_times": {"this_property": ["Our DFT code, r²SCAN single point with Bader charges (4 atoms, 14×14×14 k-mesh): 9 s on 4 vCPUs (AMD EPYC)."]}}